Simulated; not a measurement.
{"formula": "Na2Tl3I3Br2", "space_group": "I4/mmm", "property": "refractive index and optical absorption", "method": {"name": "r²SCAN with spin–orbit coupling, by independent particles, with the shift that would give HSE06's gap without the coupling, and without excitons, local fields or phonons", "program": "dft", "known_error": "In our tests it missed 15 measured gaps of compounds of Tl, Pb or Bi by 0.4 eV on average, mostly too low, and eight refractive indices were 4% too high."}, "notes": ["Each transition is smeared by 0.1 eV, which limits how well an onset is placed.", "In our tests on five halides of Tl or Pb, HSE06's gap with the coupling was 0.4 to 1.0 eV narrower than the measured one.", "The remaining notes are on the crystal's structure and ground state.", "Without spin–orbit coupling, the gap in r²SCAN+rVV10 of a halide of Tl or Pb is typically about 10% too narrow.", "With spin–orbit coupling a gap in r²SCAN+rVV10 is usually too narrow, so it needn't be nearer the real one than the gap without."], "structure": {"cell": {"a": 5.011, "c": 31.318}, "sites": [["Na", "4d", 0, 0.5, 0.25], ["Tl", "2a", 0, 0, 0], ["Tl", "4e", 0, 0, 0.3927], ["I", "2b", 0, 0, 0.5], ["I", "4e", 0, 0, 0.1142], ["Br", "4e", 0, 0, 0.2877]], "relaxed_in": "r²SCAN+rVV10", "starting_structure": "a calculated one from the Alexandria database"}, "values": {"refractive_index_at_long_wavelengths": 2.14, "electronic_permittivity": 4.57, "refractive_index_at_589_nm": 2.32, "refractive_index_at_589_nm_by_polarisation": {"across c": 2.37, "along c": 2.23}, "birefringence_at_long_wavelengths": 0.077, "birefringence_at_589_nm": 0.146, "abbe_number": null, "onset_of_direct_absorption_at_1_per_μm_eV": 2.59, "onset_above_band_gap_eV": 0.04, "onset_of_direct_absorption_at_10_per_μm_eV": 3.23, "direct_absorption_at_589_nm_per_μm": 0, "efficiency_of_an_ideal_solar_cell_0.5_μm_thick_by_direct_absorption_percent": 10.7}, "ground_state": {"method": "r²SCAN+rVV10", "program": "dft", "energy_above_hull_meV_per_atom": 104, "magnetic_order": "none"}, "notes_on_the_results": {"notes": ["Every transition is moved up by 0.30 eV, which without the coupling would make the least direct gap 2.92 eV, as in HSE06. The coupling narrows r²SCAN's least direct gap by 0.37 eV, to 2.25 eV, which the shift makes 2.55 eV. It narrows r²SCAN's band gap by 0.37 eV, and the same change turns the 2.92 eV in HSE06 into 2.55 eV.", "Some polarisation reaches 1 per μm at 2.57 eV, and at 2.72 eV all of them do, a spread of 0.15 eV. By axis, it is first reached at 2.57 eV across c and 2.72 eV along c.", "Up to 10 eV, the mean ε₂, smoothed by 0.1 eV, has peaks of 6.6 at 4.4 eV and 3.0 at 8.2 eV.", "The mean index rises by 0.2360 from 656 to 486 nm, for an Abbe number of 5.6, which doesn't count, since the crystal absorbs at or near those wavelengths.", "Sunlight (AM1.5G) offers 5.6 mA/cm² above the band gap of 2.55 eV, of which a film 500 nm thick on a mirror, with no reflection at its front, absorbs 5.2. With only the radiative loss of a perfect absorber with that gap, a film's efficiency would be 10.7%.", "Without the coupling, by the same functional and shift, absorption would reach 1 per μm at 3.04 eV, which is 0.12 eV above its band gap of 2.92 eV; the spread between polarisations would be 0.72 eV; the index at 589 nm would be 2.21; the Abbe number would be 10.7; a film's efficiency would be 4.1%."]}, "run_times": {"this_property": ["r²SCAN single point, 2 runs (10 atoms): 6 s (25 k-points) and 13 s (128 k-points) on 4 vCPUs (Intel Xeon).", "r²SCAN single point with band energies, 2 runs (10 atoms, 25 k-points): 14 s (bands at 13 k-points) and 15 s (bands at 29 k-points) on 4 vCPUs (Intel Xeon).", "HSE06 single point with band energies (10 atoms, 25 k-points, bands at 1 k-point): 19 s on 16 vCPUs (Intel Xeon).", "r²SCAN+SOC single point with band energies (10 atoms, 25 k-points, with a search for the band edges over many further k-points): 10 s on 16 vCPUs (Intel Xeon).", "r²SCAN+SOC single point with independent-particle optics (10 atoms, 49 k-points, 3,136-point k-mesh for the optics, 254 bands): 22 min on 16 vCPUs (Intel Xeon).", "r²SCAN single point with independent-particle optics (10 atoms, 49 k-points, 3,136-point k-mesh for the optics, 127 bands): 67 s on 16 vCPUs (Intel Xeon).", "r²SCAN single point with independent-particle optics (10 atoms, 49 k-points, 127 bands, k·p interpolation between the k-points): 60 s on 4 vCPUs (Intel Xeon).", "Together these used 6.4 vCPU-hours."]}}